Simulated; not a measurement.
{"material": "YGa on 3C-SiC(001)", "family": "contacts to silicon carbide", "design": {"semiconductor": "3C-SiC", "face": "(001)", "contact": "YGa"}, "name": "YGa on 3C-SiC(001)", "semiconductor": "3C-SiC", "semiconductor_face": "(001)", "contact": "YGa", "contact_structure": "relaxed from COD 2310244", "contact_space_group": "Cmcm", "spin": "none, so any magnetic order is left out", "terminating_element": null, "segregated_element": null, "method": "Periodic cells of alternating semiconductor and contact, each with two interfaces and its own orientation of the contact, which takes the strain. The learned potential PET-MAD chose each cell's endings and arrangement. Our DFT code then relaxed all but the semiconductor's middle in r²SCAN (PAW, 480 eV). A barrier joins r²SCAN's Fermi level to the bulk's HSE06 band edges through the electrostatic potential in that middle, with spin–orbit coupling in the valence edge. It and the interface energy are means of the cell's two interfaces. The interface energy is against the bulk semiconductor and the strained contact, whose strain energy is the learned potential's, at the chemical potentials given, which are in the middle of any range that is left free, and against the pure element for any added atoms. That with no reservoir has each cell at the potentials that favour it least, of those that the two crystals allow. A relaxation has settled once its forces are under 0.12 eV/Å and the next step promises under 0.03 eV, or once they are under 0.35 eV/Å and two steps have gained under 0.03 eV.", "check_against_measurements": {"summary": "This method failed its comparison with measurements on such contacts. Against 8 published barriers of cleanly laid or reacted contacts on bare 6H-SiC, it was 0.39 eV off (root mean square), and 0.18 eV too high on average. Seven more, on oxygen-covered 3C-SiC, were 0.71 eV too low. Over all 15, the difference between two contacts was 0.51 eV off, which is worse than the 0.41 eV of predicting none, and had the right sign in only 12 of 23 pairs that differ by 0.2 eV or more. Most compounds, and interface energies, are unchecked. The calculated gaps are 0.11 to 0.14 eV under the measured ones in Hara's thesis (Kyoto University). So these values are this method's, and aren't known to be a real contact's.", "properties": {}}, "notes": ["every interface is clean and at 0 K; the search lets the outer 3 to 4 Å of each crystal mix, which for a reactive metal can take up most or all of the contact, as that may be only 11 Å thick", "the search is short and can miss the lowest arrangement, and the barriers have no image lowering or band bending", "the k-mesh is shifted to leave out the zone's centre, so states at a band's very edge aren't sampled; a negative barrier means that the Fermi level lies in the band, and its size is rough", "VASP supplied the band edges' small steps from the k-mesh to the true extrema, and the spin–orbit shift"], "electron_barrier_eV": 0.47, "hole_barrier_eV": 1.76, "hse06_band_gap_eV": 2.22, "interface_energy_J_per_m2": 1.41, "interface_energy_with_no_reservoir_J_per_m2": 2.17, "values_are": "means over the cells", "cells_without_a_result": 0, "barrier_standard_error_eV": 0.19, "barrier_standard_error_is": "from the 0.27 eV by which such a contact's cells usually scatter", "chemical_potentials_against_the_elements_eV": {"Si": -0.36, "C": -0.36, "Y": -0.78, "Ga": -0.78}, "cells": [{"contact_face": "(110)", "contact_strains_percent": [5.5, 1.0], "area_angstrom2": 75.8, "formula": "C80Ga18Si88Y24", "electron_barrier_eV": 0.4, "hole_barrier_eV": 1.82, "interface_energy_J_per_m2": 1.39, "rough_electron_barriers_at_the_semiconductors_upper_and_lower_faces_from_the_field_in_its_middle_eV": [0.25, 0.56], "k_mesh": [4, 2, 1], "largest_force_eV_per_angstrom": 0.045, "relaxation_settled": true, "thickest_mixed_layer_angstrom": 0.0, "contact_atoms": 42, "contact_atoms_over_3.6_angstrom_from_the_semiconductors": 30, "structure_from_the_learned_potential": {"lattice_angstrom": [[6.157, 0.0, 0.0], [0.0, 12.314, 0.0], [-1.45, 1.007, 37.885]], "species": ["Ga", "Ga", "Ga", "Ga", "Ga", "Ga", "Y", "Y", "Y", "Y", "Y", "Y", "Si", "Si", "Si", "Si", "Si", "Si", "Si", "Si", "C", "C", "C", "C", "C", "C", "C", "C", "Si", "Si", "Si", "Si", "Si", "Si", "Si", "Si", "C", "C", "C", "C", "C", "C", "C", "C", "Si", "Si", "Si", "Si", "Si", "Si", "Si", "Si", "C", "C", "C", "C", "C", "C", "C", "C", "Si", "Si", "Si", "Si", "Si", "Si", "Si", "Si", "C", "C", "C", "C", "C", "C", "C", "C", "Si", "Si", "Si", "Si", "Si", "Si", "Si", "Si", "C", "C", "C", "C", "C", "C", "C", "C", "Si", "Si", "Si", "Si", "Si", "Si", "Si", "Si", "C", "C", "C", "C", "C", "C", "C", "C", "Si", "Si", "Si", "Si", "Si", "Si", "Si", "Si", "C", "C", "C", "C", "C", "C", "C", "C", "Si", "Si", "Si", "Si", "Si", "Si", "Si", "Si", "C", "C", "C", "C", "C", "C", "C", "C", "Si", "Si", "Si", "Si", "Si", "Si", "Si", "Si", "C", "C", "C", "C", "C", "C", "C", "C", "Si", "Si", "Si", "Si", "Si", "Si", "Si", "Si", "C", "C", "C", "C", "C", "C", "C", "C", "Si", "Si", "Si", "Si", "Si", "Si", "Si", "Si", "Y", "Y", "Y", "Y", "Y", "Y", "Ga", "Ga", "Ga", "Ga", "Ga", "Ga", "Y", "Y", "Y", "Y", "Y", "Y", "Ga", "Ga", "Ga", "Ga", "Ga", "Ga", "Y", "Y", "Y", "Y", "Y", "Y"], "cartesian_positions_angstrom": [[4.68, 6.159, -14.789], [4.661, 2.031, -14.638], [4.654, 10.287, -14.644], [3.085, 8.146, -14.372], [3.094, 4.172, -14.368], [3.065, 12.314, -14.04], [6.162, 8.131, -13.112], [6.162, 4.192, -13.111], [6.124, 12.317, -12.714], [3.104, 6.161, -12.022], [3.108, 9.731, -11.949], [3.107, 2.592, -11.944], [4.934, 7.768, -10.391], [1.238, 7.762, -10.387], [4.934, 4.556, -10.389], [1.237, 4.562, -10.386], [1.192, 1.435, -10.269], [1.197, 10.888, -10.27], [4.958, 10.902, -10.251], [4.956, 1.422, -10.246], [4.62, 6.162, -9.368], [1.534, 6.162, -9.357], [4.622, 9.274, -9.282], [1.529, 9.272, -9.28], [4.622, 3.051, -9.279], [1.529, 3.052, -9.278], [1.519, 0.005, -9.122], [4.643, 0.004, -9.095], [3.079, 6.161, -8.261], [6.156, 6.163, -8.217], [3.076, 9.257, -8.206], [3.076, 3.065, -8.204], [6.157, 9.261, -8.155], [6.157, 3.064, -8.154], [3.076, 0.004, -8.119], [0.007, 0.004, -8.03], [3.079, 7.692, -7.144], [3.078, 4.629, -7.144], [6.156, 7.691, -7.112], [6.155, 4.634, -7.112], [3.076, 10.758, -7.067], [3.077, 1.563, -7.067], [0.001, 10.752, -7.022], [0.001, 1.571, -7.022], [1.545, 7.69, -6.013], [1.545, 4.629, -6.012], [4.612, 7.691, -6.012], [4.612, 4.628, -6.011], [4.608, 10.761, -5.966], [4.609, 1.557, -5.966], [1.548, 10.76, -5.965], [1.548, 1.558, -5.964], [1.543, 0.002, -4.896], [1.543, 3.099, -4.9], [1.542, 6.159, -4.915], [1.543, 9.219, -4.9], [4.614, 0.002, -4.897], [4.613, 3.098, -4.9], [4.614, 6.159, -4.915], [4.613, 9.22, -4.9], [3.079, 9.236, -3.81], [3.079, 0.0, -3.81], [3.079, 3.079, -3.81], [3.079, 6.157, -3.81], [6.157, 9.236, -3.81], [6.157, 0.0, -3.81], [6.157, 3.079, -3.81], [0.0, 6.157, -3.81], [3.079, 10.775, -2.721], [3.079, 1.539, -2.721], [3.079, 4.618, -2.721], [3.079, 7.696, -2.721], [6.157, 10.775, -2.721], [6.157, 1.539, -2.721], [6.157, 4.618, -2.721], [0.0, 7.696, -2.721], [4.618, 7.696, -1.633], [4.618, 10.775, -1.633], [4.618, 1.539, -1.633], [4.618, 4.618, -1.633], [1.539, 7.696, -1.633], [1.539, 10.775, -1.633], [1.539, 1.539, -1.633], [1.539, 4.618, -1.633], [4.618, 9.236, -0.544], [4.618, 0.0, -0.544], [4.618, 3.079, -0.544], [4.618, 6.157, -0.544], [1.539, 9.236, -0.544], [1.539, 0.0, -0.544], [1.539, 3.079, -0.544], [1.539, 6.157, -0.544], [0.0, 6.157, 0.544], [0.0, 9.236, 0.544], [0.0, 0.0, 0.544], [0.0, 3.079, 0.544], [3.079, 6.157, 0.544], [3.079, 9.236, 0.544], [3.079, 0.0, 0.544], [3.079, 3.079, 0.544], [0.0, 7.696, 1.633], [0.0, 10.775, 1.633], [0.0, 1.539, 1.633], [0.0, 4.618, 1.633], [3.079, 7.696, 1.633], [3.079, 10.775, 1.633], [3.079, 1.539, 1.633], [3.079, 4.618, 1.633], [1.539, 4.618, 2.721], [1.539, 7.696, 2.721], [1.539, 10.775, 2.721], [1.539, 1.539, 2.721], [4.618, 4.618, 2.721], [4.618, 7.696, 2.721], [4.618, 10.775, 2.721], [4.618, 1.539, 2.721], [1.539, 6.157, 3.81], [1.539, 9.236, 3.81], [1.539, 0.0, 3.81], [1.539, 3.079, 3.81], [4.618, 6.157, 3.81], [4.618, 9.236, 3.81], [4.618, 0.0, 3.81], [4.618, 3.079, 3.81], [3.079, 3.077, 4.904], [3.079, 6.155, 4.9], [3.079, 9.234, 4.904], [3.079, -0.001, 4.9], [6.158, 3.077, 4.896], [6.158, 6.158, 4.891], [6.157, 9.234, 4.896], [0.0, -0.005, 4.892], [6.157, 4.624, 5.979], [0.0, 1.528, 5.979], [6.157, 7.694, 5.986], [6.157, 10.773, 5.986], [3.079, 10.778, 5.998], [3.079, 7.69, 5.998], [3.08, 4.619, 6.0], [3.079, 1.534, 6.0], [1.526, 4.623, 7.075], [4.632, 4.622, 7.076], [1.526, 1.526, 7.076], [4.632, 1.526, 7.076], [1.531, 7.687, 7.079], [4.627, 10.776, 7.079], [1.532, 10.776, 7.079], [4.626, 7.687, 7.08], [1.509, 3.074, 8.148], [4.65, 3.074, 8.15], [1.533, 9.231, 8.162], [4.623, 9.232, 8.164], [1.524, 6.156, 8.19], [4.634, 6.155, 8.192], [4.634, 12.307, 8.192], [1.525, 12.307, 8.192], [3.079, 3.073, 9.151], [3.077, 9.23, 9.227], [3.079, 6.165, 9.252], [6.157, 9.23, 9.247], [3.08, 12.294, 9.256], [0.002, 3.073, 9.292], [0.003, 6.14, 9.312], [0.002, 0.006, 9.311], [3.079, 4.599, 10.227], [3.079, 1.548, 10.23], [3.075, 7.704, 10.347], [3.076, 10.753, 10.35], [6.157, 7.691, 10.367], [6.158, 10.77, 10.368], [0.005, 1.545, 10.449], [0.006, 4.602, 10.452], [4.49, 1.844, 11.396], [4.489, 4.308, 11.397], [1.678, 4.31, 11.406], [1.676, 1.835, 11.408], [4.599, 7.918, 11.435], [4.6, 10.534, 11.436], [1.556, 7.922, 11.444], [1.556, 10.533, 11.446], [6.136, 0.49, 13.147], [6.142, 5.639, 13.157], [6.136, 9.217, 13.508], [3.081, 3.062, 13.877], [3.108, 6.991, 14.003], [3.103, 11.436, 14.015], [6.141, 3.059, 15.172], [5.958, 11.242, 15.561], [5.951, 7.193, 15.571], [4.506, 1.074, 15.808], [4.506, 5.044, 15.816], [4.299, 9.222, 15.916], [1.465, 5.08, 16.918], [1.454, 9.226, 17.026], [1.456, 1.034, 16.922], [4.59, 7.128, 18.176], [4.588, 11.335, 18.167], [4.665, 3.043, 18.076], [1.562, 7.141, 19.239], [1.537, 11.309, 19.257], [1.548, 3.041, 19.208], [0.003, 5.072, 19.768], [-0.02, 9.245, 19.774], [-0.003, 1.026, 19.819], [3.088, 5.037, 20.884], [3.079, 9.274, 20.884], [3.054, 1.027, 20.973], [0.092, 7.161, 21.965], [0.097, 11.323, 22.105], [0.114, 3.021, 22.107]]}, "structure_relaxed_in_r2scan": {"lattice_angstrom": [[6.157, 0.0, 0.0], [0.0, 12.314, 0.0], [-1.391, 1.01, 38.021]], "species": ["Ga", "Ga", "Ga", "Ga", "Ga", "Ga", "Y", "Y", "Y", "Y", "Y", "Y", "Si", "Si", "Si", "Si", "Si", "Si", "Si", "Si", "C", "C", "C", "C", "C", "C", "C", "C", "Si", "Si", "Si", "Si", "Si", "Si", "Si", "Si", "C", "C", "C", "C", "C", "C", "C", "C", "Si", "Si", "Si", "Si", "Si", "Si", "Si", "Si", "C", "C", "C", "C", "C", "C", "C", "C", "Si", "Si", "Si", "Si", "Si", "Si", "Si", "Si", "C", "C", "C", "C", "C", "C", "C", "C", "Si", "Si", "Si", "Si", "Si", "Si", "Si", "Si", "C", "C", "C", "C", "C", "C", "C", "C", "Si", "Si", "Si", "Si", "Si", "Si", "Si", "Si", "C", "C", "C", "C", "C", "C", "C", "C", "Si", "Si", "Si", "Si", "Si", "Si", "Si", "Si", "C", "C", "C", "C", "C", "C", "C", "C", "Si", "Si", "Si", "Si", "Si", "Si", "Si", "Si", "C", "C", "C", "C", "C", "C", "C", "C", "Si", "Si", "Si", "Si", "Si", "Si", "Si", "Si", "C", "C", "C", "C", "C", "C", "C", "C", "Si", "Si", "Si", "Si", "Si", "Si", "Si", "Si", "C", "C", "C", "C", "C", "C", "C", "C", "Si", "Si", "Si", "Si", "Si", "Si", "Si", "Si", "Y", "Y", "Y", "Y", "Y", "Y", "Ga", "Ga", "Ga", "Ga", "Ga", "Ga", "Y", "Y", "Y", "Y", "Y", "Y", "Ga", "Ga", "Ga", "Ga", "Ga", "Ga", "Y", "Y", "Y", "Y", "Y", "Y"], "cartesian_positions_angstrom": [[4.653, 6.158, -14.863], [4.689, 2.036, -14.724], [4.684, 10.287, -14.727], [3.076, 8.142, -14.452], [3.075, 4.178, -14.448], [3.078, 12.318, -14.157], [6.141, 8.1, -13.13], [6.144, 4.223, -13.134], [6.071, 12.316, -12.652], [3.099, 6.16, -12.105], [3.117, 9.785, -12.087], [3.12, 2.535, -12.082], [4.894, 7.772, -10.405], [1.27, 7.769, -10.414], [4.895, 4.544, -10.407], [1.27, 4.548, -10.415], [1.216, 1.448, -10.296], [1.216, 10.867, -10.295], [4.927, 10.884, -10.268], [4.928, 1.43, -10.268], [4.624, 6.158, -9.372], [1.533, 6.158, -9.372], [4.64, 9.26, -9.262], [1.514, 9.259, -9.267], [4.64, 3.055, -9.264], [1.515, 3.057, -9.268], [1.522, 0.001, -9.143], [4.641, -0.0, -9.108], [3.077, 6.158, -8.26], [6.159, 6.158, -8.218], [3.076, 9.25, -8.208], [3.076, 3.065, -8.208], [6.159, 9.25, -8.14], [6.159, 3.064, -8.142], [3.075, 0.0, -8.135], [0.008, 0.0, -8.05], [3.078, 7.688, -7.133], [3.078, 4.627, -7.134], [6.157, 7.683, -7.099], [6.157, 4.632, -7.1], [3.077, 10.76, -7.069], [3.077, 1.555, -7.069], [0.004, 10.756, -7.019], [0.004, 1.559, -7.02], [1.546, 7.687, -6.009], [1.546, 4.627, -6.009], [4.61, 7.687, -6.009], [4.61, 4.627, -6.01], [4.608, 10.763, -5.972], [4.608, 1.552, -5.972], [1.55, 10.762, -5.968], [1.55, 1.553, -5.968], [1.544, 0.0, -4.893], [1.544, 3.094, -4.897], [1.544, 6.157, -4.908], [1.544, 9.22, -4.897], [4.613, 0.0, -4.894], [4.614, 3.094, -4.899], [4.613, 6.157, -4.908], [4.614, 9.221, -4.899], [3.079, 9.236, -3.81], [3.079, 0.0, -3.81], [3.079, 3.079, -3.81], [3.079, 6.157, -3.81], [6.157, 9.236, -3.81], [6.157, 0.0, -3.81], [6.157, 3.079, -3.81], [0.0, 6.157, -3.81], [3.079, 10.775, -2.721], [3.079, 1.539, -2.721], [3.079, 4.618, -2.721], [3.079, 7.696, -2.721], [6.157, 10.775, -2.721], [6.157, 1.539, -2.721], [6.157, 4.618, -2.721], [0.0, 7.696, -2.721], [4.618, 7.696, -1.633], [4.618, 10.775, -1.633], [4.618, 1.539, -1.633], [4.618, 4.618, -1.633], [1.539, 7.696, -1.633], [1.539, 10.775, -1.633], [1.539, 1.539, -1.633], [1.539, 4.618, -1.633], [4.618, 9.236, -0.544], [4.618, 0.0, -0.544], [4.618, 3.079, -0.544], [4.618, 6.157, -0.544], [1.539, 9.236, -0.544], [1.539, 0.0, -0.544], [1.539, 3.079, -0.544], [1.539, 6.157, -0.544], [0.0, 6.157, 0.544], [0.0, 9.236, 0.544], [0.0, 0.0, 0.544], [0.0, 3.079, 0.544], [3.079, 6.157, 0.544], [3.079, 9.236, 0.544], [3.079, 0.0, 0.544], [3.079, 3.079, 0.544], [0.0, 7.696, 1.633], [0.0, 10.775, 1.633], [0.0, 1.539, 1.633], [0.0, 4.618, 1.633], [3.079, 7.696, 1.633], [3.079, 10.775, 1.633], [3.079, 1.539, 1.633], [3.079, 4.618, 1.633], [1.539, 4.618, 2.721], [1.539, 7.696, 2.721], [1.539, 10.775, 2.721], [1.539, 1.539, 2.721], [4.618, 4.618, 2.721], [4.618, 7.696, 2.721], [4.618, 10.775, 2.721], [4.618, 1.539, 2.721], [1.539, 6.157, 3.81], [1.539, 9.236, 3.81], [1.539, 0.0, 3.81], [1.539, 3.079, 3.81], [4.618, 6.157, 3.81], [4.618, 9.236, 3.81], [4.618, 0.0, 3.81], [4.618, 3.079, 3.81], [3.078, 3.078, 4.905], [3.078, 6.156, 4.899], [3.078, 9.235, 4.904], [3.078, 0.001, 4.899], [6.156, 3.078, 4.898], [6.156, 6.159, 4.891], [6.156, 9.235, 4.897], [-0.001, -0.003, 4.892], [6.155, 4.627, 5.98], [-0.002, 1.528, 5.98], [6.154, 7.694, 5.984], [6.154, 10.776, 5.984], [3.076, 10.781, 5.996], [3.076, 7.689, 5.996], [3.077, 4.621, 6.0], [3.077, 1.536, 5.999], [1.524, 4.627, 7.077], [4.629, 4.626, 7.079], [1.524, 1.528, 7.077], [4.629, 1.528, 7.078], [1.528, 7.691, 7.078], [4.622, 10.78, 7.079], [1.528, 10.779, 7.078], [4.623, 7.69, 7.079], [1.505, 3.077, 8.144], [4.647, 3.077, 8.148], [1.53, 9.235, 8.154], [4.615, 9.235, 8.155], [1.522, 6.161, 8.188], [4.628, 6.16, 8.191], [4.628, 12.309, 8.192], [1.522, 12.308, 8.189], [3.073, 3.077, 9.149], [3.071, 9.234, 9.229], [3.073, 6.173, 9.258], [6.151, 9.234, 9.242], [3.073, 12.294, 9.258], [0.0, 3.078, 9.3], [-0.002, 6.151, 9.318], [-0.002, 0.004, 9.319], [3.071, 4.6, 10.228], [3.07, 1.554, 10.227], [3.068, 7.715, 10.346], [3.068, 10.752, 10.346], [6.151, 7.714, 10.365], [6.15, 10.754, 10.366], [0.002, 1.551, 10.452], [0.003, 4.604, 10.453], [4.48, 1.825, 11.397], [4.481, 4.328, 11.397], [1.675, 4.337, 11.422], [1.675, 1.816, 11.421], [4.588, 7.885, 11.454], [4.588, 10.58, 11.455], [1.55, 7.89, 11.468], [1.55, 10.576, 11.468], [6.119, 0.59, 13.221], [6.121, 5.551, 13.229], [6.102, 9.225, 13.499], [3.126, 3.072, 13.843], [3.108, 7.077, 14.08], [3.102, 11.371, 14.085], [6.132, 3.07, 15.179], [5.998, 11.245, 15.564], [5.993, 7.206, 15.572], [4.486, 1.06, 15.868], [4.488, 5.074, 15.871], [4.326, 9.228, 15.97], [1.47, 5.097, 16.965], [1.471, 9.228, 17.071], [1.453, 1.036, 16.957], [4.626, 7.139, 18.222], [4.631, 11.32, 18.208], [4.704, 3.062, 18.111], [1.594, 7.145, 19.272], [1.564, 11.311, 19.279], [1.578, 3.054, 19.236], [0.042, 5.079, 19.829], [0.012, 9.255, 19.84], [0.039, 1.028, 19.857], [3.135, 5.041, 20.934], [3.124, 9.288, 20.927], [3.077, 1.022, 21.024], [0.128, 7.168, 22.02], [0.166, 11.338, 22.156], [0.184, 3.01, 22.158]]}}, {"contact_face": "(021)", "contact_strains_percent": [0.3, -3.6], "area_angstrom2": 56.9, "formula": "C60Ga12Si66Y16", "electron_barrier_eV": 0.53, "hole_barrier_eV": 1.69, "interface_energy_J_per_m2": 1.42, "rough_electron_barriers_at_the_semiconductors_upper_and_lower_faces_from_the_field_in_its_middle_eV": [0.61, 0.45], "k_mesh": [4, 4, 1], "largest_force_eV_per_angstrom": 0.089, "relaxation_settled": true, "thickest_mixed_layer_angstrom": 0.0, "contact_atoms": 28, "contact_atoms_over_3.6_angstrom_from_the_semiconductors": 20, "structure_from_the_learned_potential": {"lattice_angstrom": [[3.079, 6.157, 0.0], [-6.157, 6.157, 0.0], [1.217, -4.967, 36.083]], "species": ["Ga", "Ga", "Y", "Y", "Y", "Y", "Si", "Si", "Si", "Si", "Si", "Si", "C", "C", "C", "C", "C", "C", "Si", "Si", "Si", "Si", "Si", "Si", "C", "C", "C", "C", "C", "C", "Si", "Si", "Si", "Si", "Si", "Si", "C", "C", "C", "C", "C", "C", "Si", "Si", "Si", "Si", "Si", "Si", "C", "C", "C", "C", "C", "C", "Si", "Si", "Si", "Si", "Si", "Si", "C", "C", "C", "C", "C", "C", "Si", "Si", "Si", "Si", "Si", "Si", "C", "C", "C", "C", "C", "C", "Si", "Si", "Si", "Si", "Si", "Si", "C", "C", "C", "C", "C", "C", "Si", "Si", "Si", "Si", "Si", "Si", "C", "C", "C", "C", "C", "C", "Si", "Si", "Si", "Si", "Si", "Si", "C", "C", "C", "C", "C", "C", "Si", "Si", "Si", "Si", "Si", "Si", "C", "C", "C", "C", "C", "C", "Si", "Si", "Si", "Si", "Si", "Si", "Y", "Y", "Y", "Y", "Ga", "Ga", "Ga", "Ga", "Y", "Y", "Y", "Y", "Ga", "Ga", "Ga", "Ga", "Y", "Y", "Y", "Y", "Ga", "Ga"], "cartesian_positions_angstrom": [[-3.133, 9.217, -13.919], [-0.056, 6.139, -13.914], [-2.781, 6.484, -12.608], [0.298, 3.404, -12.611], [-0.262, 9.047, -12.47], [2.816, 5.969, -12.468], [-1.402, 4.586, -10.4], [-4.482, 7.664, -10.4], [-1.635, 10.825, -10.382], [1.442, 7.747, -10.382], [-1.589, 7.696, -10.31], [1.486, 4.616, -10.31], [-1.544, 9.271, -9.275], [1.535, 6.192, -9.276], [-1.533, 6.132, -9.269], [-4.612, 9.211, -9.268], [-4.622, 6.165, -9.241], [-1.543, 3.087, -9.241], [-0.002, 6.166, -8.174], [-3.08, 9.242, -8.174], [-0.006, 0.018, -8.171], [-3.084, 3.095, -8.171], [-3.073, 6.146, -8.17], [0.005, 3.067, -8.169], [-3.072, 7.697, -7.09], [0.007, 4.619, -7.091], [-3.085, 10.783, -7.09], [-0.007, 7.705, -7.088], [-3.082, 4.62, -7.076], [-0.002, 1.542, -7.075], [-1.537, 4.618, -5.993], [-4.615, 7.697, -5.991], [-1.544, 10.778, -5.99], [1.54, 4.62, -5.99], [-1.54, 7.698, -5.989], [1.535, 7.699, -5.99], [-1.539, 3.081, -4.902], [-1.538, 6.157, -4.902], [-1.541, 9.238, -4.902], [-4.618, 6.159, -4.901], [1.54, 3.08, -4.902], [1.537, 6.159, -4.901], [3.079, 6.157, -3.81], [0.0, 3.079, -3.81], [0.0, 6.157, -3.81], [0.0, 9.236, -3.81], [-3.079, 6.157, -3.81], [-3.079, 9.236, -3.81], [0.0, 1.539, -2.721], [0.0, 4.618, -2.721], [0.0, 7.696, -2.721], [-3.079, 4.618, -2.721], [-3.079, 7.696, -2.721], [-3.079, 10.775, -2.721], [-1.539, 10.775, -1.633], [-4.618, 7.696, -1.633], [1.539, 4.618, -1.633], [1.539, 7.696, -1.633], [-1.539, 4.618, -1.633], [-1.539, 7.696, -1.633], [-4.618, 6.157, -0.544], [1.539, 3.079, -0.544], [1.539, 6.157, -0.544], [-1.539, 3.079, -0.544], [-1.539, 6.157, -0.544], [-1.539, 9.236, -0.544], [0.0, 9.236, 0.544], [-3.079, 6.157, 0.544], [-3.079, 9.236, 0.544], [3.079, 6.157, 0.544], [0.0, 3.079, 0.544], [0.0, 6.157, 0.544], [-3.079, 4.618, 1.633], [-3.079, 7.696, 1.633], [-3.079, 10.775, 1.633], [0.0, 1.539, 1.633], [0.0, 4.618, 1.633], [0.0, 7.696, 1.633], [1.539, 7.696, 2.721], [-1.539, 4.618, 2.721], [-1.539, 7.696, 2.721], [-1.539, 10.775, 2.721], [-4.618, 7.696, 2.721], [1.539, 4.618, 2.721], [-1.539, 3.079, 3.81], [-1.539, 6.157, 3.81], [-1.539, 9.236, 3.81], [-4.618, 6.157, 3.81], [1.539, 3.079, 3.81], [1.539, 6.157, 3.81], [3.078, 6.155, 4.896], [0.0, 3.076, 4.899], [0.002, 6.154, 4.896], [0.001, 9.233, 4.901], [-3.078, 6.155, 4.897], [-3.078, 9.234, 4.9], [0.002, 4.618, 5.99], [-0.001, 1.534, 5.989], [-3.081, 7.69, 5.99], [-3.077, 4.619, 5.99], [0.004, 7.689, 5.991], [-3.082, 10.777, 5.991], [-1.538, 7.681, 7.073], [-4.619, 4.626, 7.074], [-1.534, 4.616, 7.077], [-4.622, 7.689, 7.078], [1.543, 7.685, 7.082], [1.537, 4.62, 7.083], [-1.542, 9.232, 8.136], [-1.528, 3.073, 8.164], [1.53, 3.074, 8.166], [-1.533, 6.143, 8.184], [-4.621, 6.163, 8.186], [1.54, 6.152, 8.195], [-0.009, 9.228, 9.211], [-3.07, 9.232, 9.22], [0.0, 3.073, 9.269], [-3.076, 6.155, 9.275], [0.002, 0.0, 9.288], [0.001, 6.143, 9.29], [-3.094, 4.599, 10.311], [-0.009, 7.698, 10.319], [-3.06, 7.705, 10.326], [-3.074, 10.766, 10.332], [0.016, 4.606, 10.406], [-0.012, 1.536, 10.4], [-1.577, 4.336, 11.382], [-4.579, 7.968, 11.396], [-1.543, 10.519, 11.414], [-1.526, 7.94, 11.435], [-1.6, 1.792, 11.454], [1.596, 4.347, 11.48], [-5.945, 6.361, 13.402], [-0.295, 5.895, 13.482], [-2.874, 3.367, 13.673], [-3.39, 8.895, 13.781], [0.026, 3.14, 14.943], [-3.017, 6.198, 15.001], [1.368, 7.521, 15.587], [-1.724, 10.654, 15.654], [1.694, 4.803, 16.846], [-1.368, 7.875, 16.859], [-1.938, 4.223, 17.002], [-5.026, 7.322, 16.947], [1.473, 7.63, 18.191], [-1.615, 10.739, 18.217], [-0.276, 5.9, 18.946], [-3.358, 8.987, 18.936], [0.055, 3.148, 20.162], [-3.022, 6.238, 20.167], [-0.513, 8.748, 20.294], [2.561, 5.665, 20.306], [-0.185, 6.007, 21.529], [-3.266, 9.084, 21.524]]}, "structure_relaxed_in_r2scan": {"lattice_angstrom": [[3.079, 6.157, 0.0], [-6.157, 6.157, 0.0], [1.24, -4.963, 36.059]], "species": ["Ga", "Ga", "Y", "Y", "Y", "Y", "Si", "Si", "Si", "Si", "Si", "Si", "C", "C", "C", "C", "C", "C", "Si", "Si", "Si", "Si", "Si", "Si", "C", "C", "C", "C", "C", "C", "Si", "Si", "Si", "Si", "Si", "Si", "C", "C", "C", "C", "C", "C", "Si", "Si", "Si", "Si", "Si", "Si", "C", "C", "C", "C", "C", "C", "Si", "Si", "Si", "Si", "Si", "Si", "C", "C", "C", "C", "C", "C", "Si", "Si", "Si", "Si", "Si", "Si", "C", "C", "C", "C", "C", "C", "Si", "Si", "Si", "Si", "Si", "Si", "C", "C", "C", "C", "C", "C", "Si", "Si", "Si", "Si", "Si", "Si", "C", "C", "C", "C", "C", "C", "Si", "Si", "Si", "Si", "Si", "Si", "C", "C", "C", "C", "C", "C", "Si", "Si", "Si", "Si", "Si", "Si", "C", "C", "C", "C", "C", "C", "Si", "Si", "Si", "Si", "Si", "Si", "Y", "Y", "Y", "Y", "Ga", "Ga", "Ga", "Ga", "Y", "Y", "Y", "Y", "Ga", "Ga", "Ga", "Ga", "Y", "Y", "Y", "Y", "Ga", "Ga"], "cartesian_positions_angstrom": [[-3.134, 9.171, -13.957], [-0.051, 6.098, -13.943], [-2.788, 6.445, -12.561], [0.296, 3.362, -12.557], [-0.261, 9.039, -12.442], [2.818, 5.959, -12.447], [-1.417, 4.578, -10.387], [-4.495, 7.655, -10.387], [-1.562, 10.833, -10.381], [1.516, 7.754, -10.381], [-1.656, 7.7, -10.32], [1.425, 4.624, -10.319], [-1.533, 9.266, -9.271], [1.545, 6.188, -9.269], [-1.541, 6.139, -9.264], [-4.621, 9.218, -9.265], [-4.62, 6.159, -9.224], [-1.54, 3.081, -9.225], [-0.002, 6.168, -8.178], [-3.081, 9.247, -8.179], [-0.003, 0.01, -8.165], [-3.081, 3.089, -8.165], [-3.074, 6.143, -8.163], [0.005, 3.066, -8.163], [-3.071, 7.7, -7.087], [0.008, 4.622, -7.086], [-3.084, 10.778, -7.08], [-0.006, 7.7, -7.08], [-3.08, 4.616, -7.067], [-0.001, 1.538, -7.068], [-1.536, 4.619, -5.99], [-4.614, 7.698, -5.99], [-1.542, 10.776, -5.987], [1.539, 4.619, -5.988], [-1.54, 7.698, -5.989], [1.536, 7.698, -5.988], [-1.539, 3.08, -4.899], [-1.539, 6.158, -4.899], [-1.54, 9.236, -4.898], [-4.617, 6.159, -4.899], [1.54, 3.079, -4.898], [1.538, 6.158, -4.898], [3.079, 6.157, -3.81], [0.0, 3.079, -3.81], [0.0, 6.157, -3.81], [0.0, 9.236, -3.81], [-3.079, 6.157, -3.81], [-3.079, 9.236, -3.81], [0.0, 1.539, -2.721], [0.0, 4.618, -2.721], [0.0, 7.696, -2.721], [-3.079, 4.618, -2.721], [-3.079, 7.696, -2.721], [-3.079, 10.775, -2.721], [-1.539, 10.775, -1.633], [-4.618, 7.696, -1.633], [1.539, 4.618, -1.633], [1.539, 7.696, -1.633], [-1.539, 4.618, -1.633], [-1.539, 7.696, -1.633], [-4.618, 6.157, -0.544], [1.539, 3.079, -0.544], [1.539, 6.157, -0.544], [-1.539, 3.079, -0.544], [-1.539, 6.157, -0.544], [-1.539, 9.236, -0.544], [0.0, 9.236, 0.544], [-3.079, 6.157, 0.544], [-3.079, 9.236, 0.544], [3.079, 6.157, 0.544], [0.0, 3.079, 0.544], [0.0, 6.157, 0.544], [-3.079, 4.618, 1.633], [-3.079, 7.696, 1.633], [-3.079, 10.775, 1.633], [0.0, 1.539, 1.633], [0.0, 4.618, 1.633], [0.0, 7.696, 1.633], [1.539, 7.696, 2.721], [-1.539, 4.618, 2.721], [-1.539, 7.696, 2.721], [-1.539, 10.775, 2.721], [-4.618, 7.696, 2.721], [1.539, 4.618, 2.721], [-1.539, 3.079, 3.81], [-1.539, 6.157, 3.81], [-1.539, 9.236, 3.81], [-4.618, 6.157, 3.81], [1.539, 3.079, 3.81], [1.539, 6.157, 3.81], [3.077, 6.156, 4.897], [-0.0, 3.077, 4.902], [0.001, 6.156, 4.897], [-0.001, 9.235, 4.902], [-3.079, 6.156, 4.896], [-3.078, 9.234, 4.902], [0.001, 4.621, 5.988], [-0.002, 1.532, 5.987], [-3.08, 7.688, 5.988], [-3.079, 4.622, 5.988], [0.001, 7.691, 5.989], [-3.081, 10.778, 5.989], [-1.54, 7.682, 7.077], [-4.619, 4.628, 7.077], [-1.538, 4.621, 7.078], [-4.621, 7.688, 7.077], [1.54, 7.687, 7.081], [1.537, 4.622, 7.082], [-1.543, 9.233, 8.134], [-1.535, 3.079, 8.155], [1.534, 3.072, 8.156], [-1.539, 6.144, 8.188], [-4.619, 6.164, 8.186], [1.537, 6.154, 8.186], [-0.013, 9.234, 9.215], [-3.072, 9.231, 9.22], [-0.0, 3.073, 9.249], [-3.079, 6.155, 9.289], [-0.004, 0.004, 9.283], [0.0, 6.146, 9.289], [-3.102, 4.592, 10.326], [-0.01, 7.706, 10.309], [-3.06, 7.712, 10.34], [-3.081, 10.761, 10.31], [0.018, 4.598, 10.388], [-0.016, 1.549, 10.374], [-1.571, 4.356, 11.397], [-4.598, 7.93, 11.41], [-1.577, 10.568, 11.449], [-1.51, 7.923, 11.452], [-1.601, 1.778, 11.447], [1.602, 4.357, 11.464], [-5.939, 6.395, 13.473], [-0.263, 5.868, 13.504], [-2.863, 3.321, 13.632], [-3.424, 8.967, 13.73], [0.022, 3.155, 14.963], [-3.018, 6.215, 15.015], [1.354, 7.531, 15.61], [-1.738, 10.647, 15.629], [1.7, 4.786, 16.848], [-1.361, 7.87, 16.861], [-1.96, 4.22, 17.014], [-5.047, 7.32, 16.98], [1.475, 7.651, 18.187], [-1.604, 10.739, 18.2], [-0.25, 5.923, 18.954], [-3.343, 8.994, 18.948], [0.097, 3.161, 20.139], [-2.98, 6.244, 20.125], [-0.507, 8.763, 20.306], [2.581, 5.684, 20.305], [-0.164, 6.001, 21.532], [-3.244, 9.085, 21.537]]}}], "notes_on_the_results": {"notes": ["the search could add or remove atoms at the chemical potentials given, as if from a reservoir, and the interface energy includes what that gained; had the two crystals been their only source, with pure elements left over, the same cells would give 2.17 J/m², or less if those elements reacted in turn"]}, "run_times": ["structure search with the learned potential PET-MAD, 2 runs (154 to 210 atoms): 710 to 864 s each on 16 vCPUs (AMD EPYC).", "r²SCAN relaxation in our DFT code, 2 runs (154 to 210 atoms): 102 to 255 s each on 16 vCPUs (AMD EPYC).", "r²SCAN single point in our DFT code (210 atoms): 513 s on 16 vCPUs (Intel Xeon).", "r²SCAN single point in our DFT code (154 atoms): 147 s on 16 vCPUs (Intel Xeon)."]}